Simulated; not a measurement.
{"formula": "Nd2(C3H2O6)3·6H2O", "space_group": "R32", "property": "lattice thermal conductivity", "of": {"temperature_K": 300}, "method": {"name": "the phonons' Boltzmann equation with three-phonon, four-phonon and isotope scattering, and wave-like tunnelling between branches, on forces from r²SCAN+rVV10", "program": "Our DFT code, phono3py 4.13 and FourPhonon 1.3, with our own scripts for the force constants", "known_error": "In our tests near 300 K, some in PBEsol, crystals that were too anharmonic for this method or had imaginary modes came out at 0.3 to 4 times the measured value."}, "notes": ["An element's sites are numbered in the order in which the structure lists them.", "Wavevectors q are in the reciprocal axes of the conventional cell.", "Our tests of these vibrations against measurement had no crystal with a partly filled 4f shell in the core.", "The remaining notes are on the crystal's structure and ground state.", "Nd is calculated as trivalent, with its 4f electrons held in the core, so their moment and levels are left out. Its PAW file is pslibrary's, regenerated with an added f projector that was set by agreement with VASP.", "The gap in r²SCAN+rVV10 is usually too narrow, but the 4f levels that are left out, above all Pr's and Tb's, can really lie inside a wide gap, and make the real one narrower still."], "caution": "Some of these results are doubtful; see the notes after them.", "structure": {"cell": {"a": 9.672, "c": 20.684}, "sites": [["Nd", "6c", 0, 0, 0.2307], ["H", "18f", 0.0261, 0.8333, 0.6457], ["H", "18f", 0.089, 0.8424, 0.873], ["H", "18f", 0.0706, 0.5682, 0.7875], ["C", "9d", 0.4637, 0, 0], ["C", "18f", 0.0215, 0.3095, 0.3929], ["O", "18f", 0.0112, 0.8289, 0.1477], ["O", "18f", 0.0362, 0.2727, 0.7608], ["O", "18f", 0.0578, 0.4912, 0.2661], ["O", "18f", 0.0561, 0.8566, 0.3191]], "relaxed_in": "r²SCAN+rVV10", "starting_structure": "a measured one from the Crystallography Open Database"}, "values": {"conductivity_W_per_m_K": null}, "ground_state": {"method": "r²SCAN+rVV10", "program": "our DFT code", "energy_above_hull_meV_per_atom": 69, "magnetic_order_without_4f_moments": "none"}, "notes_on_the_results": {"notes": ["The conductivity isn't settled, since the calculation gives its phonons a mean width of 40.7% of their frequencies, counting none as over 100%, which is too wide for the method, whose limit is 8%. That width may be the method's error, since the crystal has stiff bonds, with phonons up to 3605 cm⁻¹, and where such bonds swing, as in a molecular ion, this method can overstate four-phonon scattering. Without four-phonon scattering, whose calculated rates are unsure once they are so high, the mean width would be 5.2%. The fitted force constants give no imaginary phonon.", "Much of the heat would pass by tunnelling between modes, which this method overestimates in a crystal of weakly bound layers, chains or molecules. The solution itself came to 1.09 W/(m K), as a mean over directions. That and the figures below may be far off, and count as no values. In our tests, crystals that were too anharmonic mostly came out at 0.4 to 0.9 times their measured conductivities, but CuI at 4 times. The force constants were fitted to the forces in 48 randomly displaced supercells, with Born charges found by perturbation theory in our DFT code with r²SCAN.", "By direction, the solution came to 1.19 W/(m K) in the plane of a and b, and 0.91 along c. The lowest isn't settled, since much of it is tunnelling between modes, which this method overestimates across weakly bound layers or chains.", "The heat capacity is 1.91 MJ/(m³ K). In displacements as large as classical thermal motion's, the cubic forces are 14% of the harmonic ones. The strongest bonds set that figure, which says little of a loosely held atom. Over all the modes, most of which carry little heat, the phonons' widths are on average 40.7% of their frequencies, and would be 5.2% without four-phonon scattering. Four-phonon collisions make 67% of the scattering of those that carry the heat.", "Half of the heat is carried by phonons below 34 cm⁻¹, and nine tenths below 245, in a spectrum that reaches 3605 and whose widest gap runs from 1696 to 2927. Half is carried by free paths of over 3.1 nm, in modes that hold 0.25% of the heat capacity. Half is carried by phonons that are faster than 2.6 km/s, and half by those that live longer than 1.3 ps. These medians follow whichever modes still carry the heat, so more scattering can raise them.", "By frequency, in steps of 50 cm⁻¹ from zero, the shares of the heat are 74, 5, 5, 3, 4, 2 and 3%, with 4% above 350. By branch, counted from the lowest at each wavevector, the first 6 carry 11, 54, 9, 1, 0 and 1%, and the other 153 together 23%.", "These are the 8 modes with the largest shares of the heat on this mesh of 225 wavevectors, each with its number of equivalent wavevectors, its frequency, speed and lifetime, and their joint share: branch 2 at q = (1/5, 0, 0), ×6, 26 cm⁻¹, 3.4 km/s, 2.1 ps, 10.7%; branch 2 at q = (0, 1/5, 1/3), ×6, 21 cm⁻¹, 2.3 km/s, 4.5 ps, 8.3%; branch 2 at q = (0, 0, 1/3), ×2, 18 cm⁻¹, 3.2 km/s, 8.6 ps, 8.2%; branch 2 at q = (0, 1/5, 1), ×6, 43 cm⁻¹, 2.8 km/s, 2.5 ps, 4.7%; branch 2 at q = (1/5, 0, 1/3), ×6, 31 cm⁻¹, 3.1 km/s, 1.3 ps, 4.6%; branch 3 at q = (1/5, 0, 0), ×6, 39 cm⁻¹, 4.0 km/s, 0.58 ps, 4.2%; branch 2 at q = (0, 1/5, 2/3), ×6, 30 cm⁻¹, 2.3 km/s, 2.5 ps, 3.6%; branch 3 at q = (0, 0, 1/3), ×2, 22 cm⁻¹, 4.0 km/s, 2.2 ps, 3.5%. The modes nearest Γ also stand for the longer waves that the mesh misses, so their shares, and those of the lowest frequencies, depend on the mesh. The four-phonon rates are sampled at random, so the lifetime and share of a mode that is scattered mostly that way can be far off.", "It would be 33% higher without four-phonon scattering, the same with one isotope of each element, and the same by relaxation times, which treat every collision as resisting the flow. Tunnelling between modes gives 92% of it, or 1.0 W/(m K), which is left out of the shares of the heat above. In grains of 100 nm, whose walls scatter every phonon, it is 1.09 W/(m K), or 100% as much. That includes 1.0 W/(m K) of tunnelling, which was calculated again with the walls' scattering added to the modes' widths. Of the heat in those grains, tunnelling aside, half is carried below 39 cm⁻¹ and nine tenths below 252, and the lowest three branches carry 74%. Tunnelling isn't calculated again for the mean values without four-phonon scattering and with one isotope of each element, but is held at 1.0 W/(m K).", "By the fitted force constants, the lowest optical mode at Γ is 51 cm⁻¹, with 91% of its kinetic energy on O (50% on O1 and 35% on O3); and the lowest mode of the waves that double the cell, at q = (0, 1/2, 1), is 36 cm⁻¹, moving the atoms mostly perpendicular to c, with 62% of its kinetic energy on O (37% on O1) and 29% on Nd. Under 40 cm⁻¹ the fit can be off by tens of cm⁻¹, and can hide a weak instability. A mode can be low because its atoms are heavy, so these shares needn't show which atom is held most loosely.", "At 300 K its phonons are strongly damped. Heat then also shifts their frequencies, which is left out, and can change the value by a third or more. The widths and the four-phonon share may be too high, and the conductivity too low, since the crystal has stiff bonds, with phonons up to 3605 cm⁻¹, and where such bonds swing, as in a molecular ion, this method can overstate four-phonon scattering. The 4f levels of Nd, which scatter phonons and hold heat in a real crystal, are left out. Hydrogen's zero-point motion is large, and its effect on the force constants is left out. In our test, r²SCAN gave LiH 1.5 times its measured conductivity, and NaH 3 times a pressed pellet's.", "A separate calculation of its harmonic spectrum, by frozen waves, found no imaginary mode at its own wavevectors."]}, "run_times": {"this_property": ["Drawing of randomly displaced supercells: 12 s on 4 vCPUs (AMD EPYC).", "Our DFT code, r²SCAN+rVV10 single point, 52 runs: from 9 s (159 atoms, 2 k-points) to 91 s (265 atoms, 4 k-points) on 16 vCPUs, summing to 24 min.", "Our DFT code, r²SCAN DFPT permittivity and Born charges with their ground state (53 atoms, 3×3×3 k-mesh): 3.5 min on 16 vCPUs (AMD EPYC).", "phono3py and FourPhonon, phonon Boltzmann transport with three-phonon scattering and randomly sampled four-phonon processes, after a fit of force constants to given forces (53 atoms, 225 three-phonon q-points): 29 min on 16 vCPUs (AMD EPYC).", "Together these used 15 vCPU-hours."]}}